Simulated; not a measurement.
{"formula": "MgInGa14", "space_group": "Amm2", "property": "plasma frequency and Fermi velocity", "method": {"name": "r²SCAN", "program": "The DFT code and BoltzTraP2 26.3.1", "known_error": "In our tests on 28 metals, its plasma frequencies missed the measured ones by 13% in the median and were mostly too high, most of all in the magnets Fe and FeSn, at 1.7 and 2.6 times the measured."}, "notes": ["BoltzTraP2 interpolated the bands from 6130 irreducible k-points. The sums over the Fermi surface are at 300 K, without spin–orbit coupling. The plasma frequency is Drude's, unscreened. All electrons are taken to have one mean free path λ, which isn't calculated. Correlations that make electrons heavier are left out."], "caution": "The crystal's structure or ground state is in some doubt; see the notes after the results.", "values": {"plasma_frequency_eV": 7.43, "rms_fermi_velocity_1e5_m_per_s": 10.3, "resistivity_times_mean_free_path_1e-16_ohm_m2": 9.8, "lowest_plasma_frequency_eV": 6.26, "highest_plasma_frequency_eV": 8.15, "resistivity_times_mean_free_path_along_best_axis_1e-16_ohm_m2": 8.61, "resistivity_times_mean_free_path_along_worst_axis_1e-16_ohm_m2": 12.7}, "structure": {"cell": {"a": 7.87, "b": 7.706, "c": 9.95}, "sites": [["Mg", "2a", 0, 0, 0], ["In", "2a", 0, 0, 0.4689], ["Ga", "2b", 0.5, 0, -0.0086], ["Ga", "2b", 0.5, 0, 0.4344], ["Ga", "4c", 0.247, 0, 0.7886], ["Ga", "4c", 0.2489, 0, 0.23], ["Ga", "4d", 0, 0.2414, 0.7415], ["Ga", "4e", 0.5, 0.2642, 0.262], ["Ga", "8f", 0.2762, 0.2733, 0.0503]], "relaxed_in": "r²SCAN", "starting_structure": "a calculated one from the Alexandria database"}, "ground_state": {"method": "r²SCAN", "program": "dft", "energy_above_hull_meV_per_atom": 126, "magnetic_order": "none"}, "notes_on_the_results": {"notes": ["The plasma frequency is 8.15 eV along a, 7.75 along b and 6.26 along c, with a root mean square of 7.43. On their own k-mesh, these sums have 0.38 states per eV and atom at the Fermi level.", "The resistivity times λ is 8.61 × 10⁻¹⁶ Ω m² along a, 8.97 along b and 12.7 along c, with a harmonic mean of 9.80.", "The remaining notes are on the crystal's structure and ground state.", "The crystal's relaxation moved far from the starting structure."]}, "run_times": {"this_property": ["r²SCAN single point with band energies, 15 runs (16 atoms, 144 k-points): from 24 s (bands at 48 k-points) to 4.5 min (bands at 1,533 k-points) on 16 vCPUs, summing to 33 min.", "BoltzTraP2, band interpolation and Boltzmann transport, 5 runs (16 atoms): from 9 s (10 bands, 48 irreducible k-points) to 48 s (10 bands, 2,191 irreducible k-points) on 4 vCPUs (AMD EPYC), summing to 99 s.", "BoltzTraP2, band interpolation and Boltzmann transport (16 atoms, 10 bands, 6,130 irreducible k-points): 2.3 min on 32 vCPUs (Intel Xeon).", "Together these used 10 vCPU-hours."]}}